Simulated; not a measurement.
{"material": "amorphous SiO₂/largely crystalline HfO₂ with an oxide layer of 75% Ge and 25% Dy", "family": "dipole layers between amorphous silica and largely crystalline hafnia", "design": {"dopant": "Dy", "codopant": "Ge", "share": 75}, "added_cations_1e14_per_cm2": {"Dy": 1.81, "Ge": 5.44}, "method": "Learned potentials made this structure. NEP89 quenched the two films, and PET-MAD relaxed them, and then, with every mass set to 25 u, melted the middle of the stack at 5000 K, held it at 3200 K for 4.5 ps, cooled it to 1400 K in 9 ps and then to 100 K, and relaxed it. r²SCAN in our DFT code at 500 eV (PAW, Γ point, dipole correction) then relaxed it for up to 12 steps, towards 0.12 eV/Å. Atoms tagged 0 stayed where the potentials put them, and those tagged 2 moved as one body. The undoped stacks' and crystalline oxides' values were calculated beforehand in our DFT code, with the same PAW files. A threshold shift is the vacuum step of a blank, which is the same stack with a layer of HfO₂, less this stack's. The learned potential is poor for open 4f shells, so it melted Y in place of Dy, and only the DFT relaxation tells the two apart. There Dy is trivalent, with its 4f electrons held in the core, so their levels are left out of the gap.", "check_against_measurements": "This method missed its check: for six elements, differences between mean shifts were 0.32 V off, where 0.25 was allowed and predicting no change gives 0.44. That supports a large change's direction, and not its size. The other quantities are unchecked. Measured with Dy alone, in other stacks: about −0.25 V from a 1 nm cap, of which an unknown share reached the interface (Van Elshocht et al., Journal of Vacuum Science and Technology B 27, 209, 2009). No measured shift was compared for Ge.", "limits": "There is no silicon channel, gate metal or fixed charge, and the layer was put at the interface by hand. The potentials have no explicit long-range electrostatics. PET-MAD's energies favour large dipoles more than r²SCAN's do, so it probably exaggerates differences between layers. The slab's free faces can set its gap. The melt's height is fixed by an assumed volume for each oxide, which the added thickness mostly repeats.", "note": "This is one small glass. Its step scatters from glass to glass by 0.6 to 1.2 V, depending on the layer, so only the mean of many is a prediction. A state's shares are as our DFT code divides it among the atoms, and another division would give other shares.", "caution": "Some of these results are doubtful; see the notes after them.", "zero_of_the_shifts": "The blank only adds HfO₂ to HfO₂, which should shift nothing, yet its vacuum step lies 0.26 ± 0.05 V from that of the stack with no layer, for an unknown cause. So the zero of these shifts is unsure by about that much, and those from the blank were mostly more negative than the measured ones. This layer's mean shift is negative from the blank and positive from the stack with no layer, so the calculation doesn't show which way it moves a threshold.", "threshold_shift_of_all_cells_V": {"mean": -0.14, "standard_error": 0.072, "cells": 127, "mean_from_the_stack_with_no_layer": 0.128}, "r2SCAN": {"vacuum_step_hafnia_less_silica_eV": -0.617, "slab_gap_eV": 3.884, "highest_filled_state_shares": {"Si": 0.01, "O": 0.92, "Hf": 0.05, "Ge": 0.0, "Dy": 0.02}, "lowest_empty_state_shares": {"Si": 0.02, "O": 0.56, "Hf": 0.26, "Ge": 0.14, "Dy": 0.01}, "threshold_shift_V": -0.344, "largest_force_left_eV_per_angstrom": 0.103, "dopants": {"Dy": {"effective_coordination_number": 3.98, "oxygen_bond_angstrom": 2.186, "share_of_its_oxygens_on_Si": 0.25, "share_of_its_oxygens_on_Hf": 0.5}, "Ge": {"effective_coordination_number": 4.09, "oxygen_bond_angstrom": 1.757, "share_of_its_oxygens_on_Si": 0.32, "share_of_its_oxygens_on_Hf": 0.5}}, "Si_O_Si_bridges": 41, "oxygens_on_one_Si": 14, "O_O_bonds": 0}, "structure_from_the_learned_potentials": {"cell_angstrom": [10.5, 10.5, 29.0], "elements": "Si O Si O O Si Si O Si O O O O Si O Si O O O O Si O Si O O Si Si Si O O O O Si O O Si O O O Si O O O Si O Si O O O O O O O Si Si O O O O O O O Si Si Si O Si O O Si O O Hf Hf Hf Hf Hf O O O Hf Hf O Hf Hf O O O O O O Hf O O O O O O Hf Hf O Hf O O O O O O Hf O O O Hf O Hf O Hf Hf O O O O O Hf O Hf O O O O O Hf Hf O Hf Hf O O O O O O O O O O O Ge O O O Dy O Ge O O O O Ge O O Dy Ge Ge O O Ge", "tags": "11110010100100000000010111100001010100101010001010110011000111111111001122212222211122112112121211111212111212122212112122121212122112212111212211111111111111111111111", "positions_angstrom": [[7.064, 4.753, 9.006], [2.991, 7.494, 16.85], [3.952, 3.506, 15.904], [8.456, 8.421, 13.987], [0.617, 8.298, 5.667], [5.634, 7.336, 8.347], [4.952, 3.103, 10.649], [6.863, 6.361, 8.797], [0.778, 1.131, 14.119], [8.092, 10.269, 7.743], [0.619, 5.64, 5.802], [4.995, 8.021, 9.703], [3.835, 1.949, 5.176], [0.667, 4.243, 6.633], [4.625, 6.351, 7.521], [8.202, 0.136, 6.149], [4.425, 3.103, 7.418], [7.179, 9.641, 5.337], [0.771, 4.534, 8.231], [8.822, 2.155, 8.377], [4.677, 1.736, 8.256], [5.709, 4.136, 9.647], [8.435, 2.931, 7.01], [2.486, 8.432, 9.47], [6.035, 8.087, 12.845], [2.902, 5.338, 11.405], [2.473, 0.293, 11.73], [1.352, 7.004, 6.263], [7.817, 1.752, 6.026], [5.42, 7.312, 5.175], [9.778, 3.491, 6.31], [1.936, 0.356, 10.146], [3.579, 0.453, 5.82], [8.388, 2.583, 12.09], [2.006, 3.444, 6.2], [3.632, 8.178, 10.601], [9.753, 10.49, 5.668], [1.272, 7.04, 7.896], [3.748, 6.759, 11.535], [5.799, 8.831, 5.741], [3.241, 9.286, 11.723], [2.869, 7.014, 5.714], [2.644, 4.473, 15.951], [7.788, 0.97, 8.792], [6.238, 1.427, 8.58], [0.658, 9.84, 6.164], [8.209, 4.409, 10.094], [2.009, 0.063, 5.61], [10.192, 6.493, 9.874], [0.725, 9.852, 7.774], [7.951, 0.646, 10.325], [9.813, 0.457, 14.383], [3.978, 0.544, 7.398], [3.627, 3.347, 6.022], [9.944, 7.73, 10.916], [0.064, 9.048, 10.218], [5.976, 8.555, 7.334], [4.214, 4.76, 5.423], [7.401, 4.099, 7.533], [1.977, 5.199, 12.706], [8.375, 8.059, 11.183], [4.053, 2.104, 9.726], [8.345, 4.182, 11.718], [0.943, 5.922, 9.024], [7.401, 1.38, 11.67], [4.035, 4.162, 11.542], [1.305, 9.583, 9.317], [0.18, 7.326, 12.33], [4.566, 9.791, 5.259], [4.319, 6.324, 5.919], [3.595, 1.1, 12.558], [2.157, 5.502, 10.01], [6.857, 4.431, 22.293], [9.444, 2.678, 23.392], [4.194, 9.68, 23.384], [10.434, 2.692, 19.621], [9.446, 9.677, 23.389], [8.297, 0.931, 23.817], [5.448, 6.179, 21.808], [2.726, 6.18, 22.004], [1.61, 4.431, 22.296], [7.196, 6.257, 19.458], [3.959, 8.351, 19.309], [5.551, 2.585, 19.69], [9.443, 6.176, 23.391], [5.488, 4.434, 23.768], [9.5, 9.124, 18.498], [1.01, 4.294, 20.249], [0.238, 7.933, 23.758], [2.629, 5.843, 19.027], [9.182, 6.648, 19.324], [1.61, 7.931, 22.288], [0.179, 8.508, 15.859], [8.296, 4.431, 23.82], [3.968, 9.697, 15.699], [0.237, 4.426, 23.765], [9.82, 4.683, 12.116], [1.762, 10.212, 17.974], [2.173, 9.211, 16.323], [9.405, 7.427, 17.383], [6.306, 9.705, 17.909], [6.859, 7.926, 22.289], [1.924, 0.295, 14.926], [2.723, 2.683, 22.008], [6.759, 0.784, 20.15], [4.274, 0.794, 19.392], [5.837, 6.575, 15.231], [0.199, 2.673, 21.81], [2.77, 1.743, 18.413], [7.978, 6.177, 21.998], [6.638, 4.4, 20.103], [5.445, 2.689, 21.808], [6.861, 0.931, 22.29], [2.723, 9.681, 21.996], [0.495, 9.862, 19.629], [5.486, 0.932, 23.756], [4.123, 1.017, 14.519], [5.37, 9.636, 19.689], [8.297, 7.924, 23.817], [6.732, 8.005, 20.181], [7.973, 2.682, 22.003], [3.047, 7.934, 23.815], [9.48, 0.867, 19.569], [4.194, 2.682, 23.394], [1.2, 8.017, 20.11], [1.608, 0.93, 22.29], [0.727, 2.647, 14.717], [3.047, 0.929, 23.815], [0.266, 5.924, 17.467], [0.196, 9.682, 21.804], [5.488, 7.931, 23.761], [0.783, 4.15, 16.1], [8.046, 0.259, 18.184], [3.046, 4.434, 23.825], [4.196, 6.181, 23.394], [0.737, 6.105, 19.548], [5.446, 9.676, 21.801], [7.583, 6.657, 17.368], [4.397, 3.083, 14.424], [7.643, 4.375, 16.269], [0.203, 6.176, 21.811], [1.49, 1.158, 20.089], [0.237, 0.926, 23.764], [7.97, 9.678, 22.007], [5.974, 2.164, 11.48], [6.674, 2.163, 18.053], [5.416, 6.303, 18.154], [0.32, 5.711, 13.068], [8.249, 9.381, 16.391], [7.152, 4.969, 12.453], [0.077, 5.51, 14.758], [5.528, 6.04, 13.116], [8.979, 3.707, 18.694], [8.007, 3.07, 17.359], [5.106, 4.221, 16.743], [8.823, 1.597, 16.876], [3.568, 2.001, 16.514], [5.923, 0.417, 14.73], [6.247, 5.552, 16.582], [7.409, 0.08, 12.619], [3.822, 3.238, 19.081], [6.034, 9.057, 15.7], [3.725, 6.934, 18.339], [7.546, 8.843, 12.52], [1.097, 0.723, 12.548], [1.022, 2.839, 17.865], [9.383, 9.451, 15.055]]}, "structure_after_r2SCAN": {"cell_angstrom": [10.5, 10.5, 29.0], "elements": "Si O Si O O Si Si O Si O O O O Si O Si O O O O Si O Si O O Si Si Si O O O O Si O O Si O O O Si O O O Si O Si O O O O O O O Si Si O O O O O O O Si Si Si O Si O O Si O O Hf Hf Hf Hf Hf O O O Hf Hf O Hf Hf O O O O O O Hf O O O O O O Hf Hf O Hf O O O O O O Hf O O O Hf O Hf O Hf Hf O O O O O Hf O Hf O O O O O Hf Hf O Hf Hf O O O O O O O O O O O Ge O O O Dy O Ge O O O O Ge O O Dy Ge Ge O O Ge", "tags": "11110010100100000000010111100001010100101010001010110011000111111111001122212222211122112112121211111212111212122212112122121212122112212111212211111111111111111111111", "positions_angstrom": [[7.088, 4.757, 9.001], [3.015, 7.516, 16.643], [4.015, 3.538, 15.755], [8.514, 8.42, 13.873], [0.617, 8.298, 5.667], [5.634, 7.336, 8.347], [4.988, 3.11, 10.652], [6.863, 6.361, 8.797], [0.821, 1.204, 13.999], [8.092, 10.269, 7.743], [0.619, 5.64, 5.802], [5.02, 8.046, 9.692], [3.835, 1.949, 5.176], [0.667, 4.243, 6.633], [4.625, 6.351, 7.521], [8.202, 0.136, 6.149], [4.425, 3.103, 7.418], [7.179, 9.641, 5.337], [0.771, 4.534, 8.231], [8.822, 2.155, 8.377], [4.677, 1.736, 8.256], [5.744, 4.133, 9.643], [8.435, 2.931, 7.01], [2.528, 8.45, 9.422], [6.062, 8.102, 12.722], [2.93, 5.361, 11.382], [2.524, 0.349, 11.645], [1.352, 7.004, 6.263], [7.817, 1.752, 6.026], [5.42, 7.312, 5.175], [9.778, 3.491, 6.31], [1.999, 0.388, 10.06], [3.579, 0.453, 5.82], [8.456, 2.603, 12.049], [2.006, 3.444, 6.2], [3.652, 8.206, 10.576], [9.753, 10.49, 5.668], [1.272, 7.04, 7.896], [3.762, 6.791, 11.496], [5.799, 8.831, 5.741], [3.239, 9.313, 11.685], [2.869, 7.014, 5.714], [2.716, 4.515, 15.786], [7.788, 0.97, 8.792], [6.238, 1.427, 8.58], [0.658, 9.84, 6.164], [8.266, 4.412, 10.044], [2.009, 0.063, 5.61], [10.211, 6.513, 9.852], [0.725, 9.852, 7.774], [7.972, 0.644, 10.316], [9.861, 0.498, 14.215], [3.978, 0.544, 7.398], [3.627, 3.347, 6.022], [9.984, 7.758, 10.881], [0.126, 9.083, 10.224], [5.976, 8.555, 7.334], [4.214, 4.76, 5.423], [7.401, 4.099, 7.533], [2.018, 5.231, 12.684], [8.412, 8.08, 11.107], [4.078, 2.117, 9.731], [8.428, 4.197, 11.665], [0.954, 5.92, 9.02], [7.456, 1.403, 11.662], [4.085, 4.205, 11.517], [1.343, 9.6, 9.291], [0.234, 7.354, 12.284], [4.566, 9.791, 5.259], [4.319, 6.324, 5.919], [3.675, 1.136, 12.442], [2.184, 5.513, 9.989], [6.854, 4.474, 22.094], [9.441, 2.72, 23.192], [4.19, 9.723, 23.185], [10.453, 2.737, 19.434], [9.443, 9.72, 23.19], [8.294, 0.974, 23.618], [5.444, 6.221, 21.609], [2.723, 6.222, 21.804], [1.607, 4.473, 22.096], [7.202, 6.302, 19.276], [3.992, 8.386, 19.08], [5.574, 2.632, 19.493], [9.44, 6.219, 23.191], [5.485, 4.476, 23.568], [9.525, 9.15, 18.328], [1.018, 4.34, 20.053], [0.234, 7.975, 23.558], [2.646, 5.875, 18.837], [9.186, 6.678, 19.117], [1.607, 7.974, 22.088], [0.214, 8.555, 15.693], [8.293, 4.473, 23.62], [4.01, 9.724, 15.549], [0.234, 4.469, 23.566], [9.917, 4.688, 12.023], [1.797, 10.233, 17.792], [2.204, 9.246, 16.143], [9.431, 7.458, 17.199], [6.327, 9.743, 17.728], [6.856, 7.968, 22.09], [1.964, 0.35, 14.789], [2.72, 2.725, 21.808], [6.789, 0.824, 19.947], [4.304, 0.835, 19.218], [5.834, 6.602, 15.074], [0.196, 2.715, 21.61], [2.799, 1.772, 18.249], [7.975, 6.219, 21.798], [6.67, 4.43, 19.903], [5.441, 2.731, 21.609], [6.857, 0.973, 22.09], [2.72, 9.724, 21.797], [0.514, 9.899, 19.432], [5.483, 0.975, 23.557], [4.204, 1.041, 14.418], [5.388, 9.672, 19.5], [8.294, 7.966, 23.618], [6.753, 8.052, 19.984], [7.969, 2.725, 21.803], [3.044, 7.977, 23.615], [9.509, 0.915, 19.356], [4.191, 2.725, 23.194], [1.217, 8.062, 19.91], [1.604, 0.973, 22.09], [0.767, 2.709, 14.603], [3.044, 0.972, 23.616], [0.308, 5.967, 17.301], [0.192, 9.724, 21.604], [5.484, 7.974, 23.561], [0.859, 4.199, 16.002], [8.067, 0.315, 17.998], [3.043, 4.476, 23.625], [4.192, 6.224, 23.194], [0.752, 6.151, 19.366], [5.443, 9.719, 21.602], [7.598, 6.73, 17.151], [4.482, 3.113, 14.285], [7.669, 4.424, 16.057], [0.199, 6.218, 21.611], [1.503, 1.213, 19.897], [0.234, 0.968, 23.564], [7.966, 9.72, 21.808], [6.031, 2.192, 11.475], [6.707, 2.209, 17.853], [5.442, 6.337, 17.979], [0.356, 5.739, 13.012], [8.286, 9.447, 16.23], [7.249, 5.007, 12.395], [0.078, 5.563, 14.69], [5.578, 6.048, 12.995], [9.028, 3.754, 18.456], [8.032, 3.112, 17.14], [5.17, 4.237, 16.605], [8.845, 1.633, 16.665], [3.625, 2.036, 16.363], [5.99, 0.433, 14.639], [6.286, 5.588, 16.418], [7.468, 0.094, 12.595], [3.84, 3.278, 18.897], [6.069, 9.045, 15.592], [3.74, 6.956, 18.134], [7.578, 8.86, 12.437], [1.158, 0.833, 12.426], [1.069, 2.878, 17.692], [9.422, 9.507, 14.904]]}, "notes_on_the_results": {"known_limit": "Where our DFT code holds a lanthanide's 4f shell in the core, it uses pslibrary's PAW files with an added f projector. That projector was set by agreement with VASP, so a repeat in VASP isn't wholly independent. "}, "run_times": ["melt and quench of 2 cells with the learned potential PET-MAD, 64 runs (167 atoms): 2,056 to 4,812 s each on 4 vCPUs (AMD EPYC, Intel Xeon).", "r²SCAN relaxation in our DFT code, 127 runs (167 atoms): 103 to 2,742 s each on 16 vCPUs (AMD EPYC, Intel Xeon).", "HSE06 single point in our DFT code, 4 runs (167 atoms): 572 to 2,752 s each on 16 vCPUs (AMD EPYC, Intel Xeon)."]}